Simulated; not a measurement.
{"material": "amorphous Al₂Zr₂O₇ on 4H-SiC", "family": "amorphous insulators on GaN and silicon carbide", "design": {"channel": "4H-SiC", "host": "Al", "guest": "Zr", "share": 0.5, "nitrogen": 0}, "what": "one cell of amorphous Al₂Zr₂O₇", "formula": "Al20Zr20O70", "method": "Quenched from the melt with the learned potential PET-MAD, which also gave the vibrations, and relaxed with its cell in r²SCAN (our DFT code). The gap with vibrations is from one snapshot, so its difference from the gap at rest is noisy. A gap is at Γ. It passes over one filled level for every 20 anions, and up to as many empty ones that are spread over fewer than ten atoms. The optical permittivity is from r²SCAN in VASP.", "check_against_measurements": {"summary": "Barriers for holes were compared with 18 photoemission values from three groups, mostly of simple oxides on GaN. A change of insulator within one group's values was 0.63 eV off, against 1.03 eV for predicting no change, but among the metal oxides alone it was hardly better than predicting no change. Barriers for electrons failed the same check (1.6 eV off, no better than no change), and oxynitrides, the interface's own dipole and the other properties are unchecked.", "properties": {"barrier for holes": {"bar": "missed, with an error in a change of 0.63 eV, where 0.5 was allowed and predicting no change gives 1.03", "least_change_taken_as_resolved": "0.65 eV"}}, "failed": {"barrier for electrons": "an error in a change of 1.63 eV, against a bar of 0.50 and 1.60 for predicting no change"}}, "known_limit": "Against 12 measured cases on GaN and SiC, ten of this method's conduction edges were within about 0.8 eV, as often high as low. MgO's was about 3 eV too low, and that of an oxide of Al and Ti 1.5 eV too high. So a change in the barrier for electrons between insulators was no better than predicting none.", "caveats": ["By our own rule, a cell is partly crystallised if its cations' strongest Bragg peak is over half a perfect crystal's. Glassy ones have 0.15 to 0.4 of it, and some lie between.", "The hybrid's gaps of these glasses can miss those of real films by about 2 eV either way. Silica's is 9.9 eV against a measured 8.9 (Afanas'ev and Stesmans, 2000), and MgO's barriers on GaN are 2.3 eV for holes and 0.1 for electrons, against a measured 1.2 and 2.8 (Supardan and colleagues, 2019)."], "quench_ps": 13.8, "partly_crystallised": false, "density_g_cm3": 4.313, "optical_permittivity_zz": 3.694, "gap_ev": {"r2scan": 4.463, "hse06": 5.599, "dielectric_dependent_pbe0": 6.572, "dielectric_dependent_pbe0_with_vibrations": 6.319}, "cations": {"Al": {"anions_around": 4.3, "median_bond_angstrom": 1.79}, "Zr": {"anions_around": 6.75, "median_bond_angstrom": 2.147}}, "largest_force_left_ev_angstrom": 0.034, "structure_from_learned_potential": {"lattice_angstrom": [[11.046, 0.0, 0.0], [0.0, 11.046, 0.0], [0.0, 0.0, 11.046]], "sites_fractional": [["O", 0.3687, 0.4858, 0.0741], ["O", 0.9598, 0.1456, 0.8179], ["O", 0.6667, 0.7047, 0.0229], ["O", 0.0499, 0.5676, 0.9164], ["O", 0.7779, 0.3265, 0.2472], ["Al", 0.2694, 0.2684, 0.6441], ["O", 0.0071, 0.575, 0.5008], ["O", 0.5043, 0.1944, 0.1635], ["O", 0.8747, 0.965, 0.9607], ["Zr", 0.6368, 0.2062, 0.2913], ["O", 0.7341, 0.0493, 0.3523], ["Al", 0.5312, 0.782, 0.0544], ["O", 0.8137, 0.4165, 0.4735], ["O", 0.1922, 0.0793, 0.3599], ["Al", 0.4166, 0.4003, 0.3926], ["O", 0.3591, 0.9378, 0.4912], ["Al", 0.8182, 0.1052, 0.0076], ["Zr", 0.9156, 0.4998, 0.8047], ["Al", 0.302, 0.5668, 0.6788], ["Zr", 0.8038, 0.0054, 0.5212], ["Al", 0.3451, 0.6104, 0.1719], ["O", 0.3713, 0.2827, 0.5096], ["O", 0.6332, 0.8109, 0.7594], ["Al", 0.6999, 0.9552, 0.2106], ["O", 0.1928, 0.3799, 0.9901], ["O", 0.1655, 0.9765, 0.7193], ["O", 0.3797, 0.8808, 0.7184], ["O", 0.0779, 0.9031, 0.1419], ["O", 0.1484, 0.2273, 0.1548], ["O", 0.5684, 0.9329, 0.0852], ["O", 0.7058, 0.1813, 0.925], ["Al", 0.6803, 0.4597, 0.2277], ["O", 0.2827, 0.8741, 0.937], ["O", 0.9264, 0.6855, 0.0862], ["O", 0.2931, 0.9418, 0.2058], ["O", 0.9066, 0.9057, 0.66], ["Zr", 0.9551, 0.2895, 0.2154], ["Zr", 0.6692, 0.3923, 0.5658], ["Zr", 0.4628, 0.1131, 0.5184], ["O", 0.7141, 0.0963, 0.1331], ["Zr", 0.1638, 0.6109, 0.3903], ["O", 0.5633, 0.3903, 0.3084], ["O", 0.4384, 0.6494, 0.6953], ["O", 0.8166, 0.856, 0.1672], ["O", 0.2307, 0.2273, 0.8231], ["Zr", 0.3595, 0.3897, 0.9071], ["O", 0.9912, 0.9919, 0.4465], ["Al", 0.6796, 0.7363, 0.3813], ["Zr", 0.6563, 0.3697, 0.9136], ["O", 0.7324, 0.3348, 0.7312], ["O", 0.7954, 0.7985, 0.4705], ["O", 0.3326, 0.3037, 0.2828], ["O", 0.3518, 0.1236, 0.6653], ["Zr", 0.0816, 0.2364, 0.9527], ["Al", 0.0812, 0.6952, 0.8291], ["O", 0.0368, 0.819, 0.913], ["Zr", 0.5479, 0.1029, 0.0091], ["Zr", 0.9975, 0.9695, 0.8049], ["Al", 0.3487, 0.7714, 0.8337], ["O", 0.1048, 0.432, 0.3399], ["O", 0.963, 0.3778, 0.6744], ["O", 0.3032, 0.4158, 0.7264], ["Zr", 0.4279, 0.8601, 0.3335], ["Zr", 0.9658, 0.7553, 0.5423], ["O", 0.1308, 0.0507, 0.949], ["Zr", 0.3016, 0.0518, 0.8364], ["O", 0.4634, 0.7202, 0.9248], ["O", 0.2314, 0.6718, 0.7848], ["O", 0.6083, 0.2294, 0.4784], ["Zr", 0.3261, 0.1341, 0.2195], ["Al", 0.8747, 0.2492, 0.7309], ["O", 0.0073, 0.4367, 0.131], ["O", 0.4408, 0.7327, 0.1759], ["Al", 0.042, 0.5796, 0.0748], ["O", 0.0278, 0.7489, 0.3555], ["O", 0.3403, 0.0875, 0.0332], ["O", 0.975, 0.6637, 0.7158], ["Al", 0.2578, 0.8995, 0.6092], ["Al", 0.7762, 0.7016, 0.1354], ["Zr", 0.1304, 0.8966, 0.3241], ["Al", 0.5284, 0.6183, 0.5689], ["Al", 0.2134, 0.9518, 0.0565], ["Al", 0.0767, 0.1329, 0.4551], ["O", 0.4673, 0.0625, 0.3381], ["O", 0.9382, 0.1799, 0.0744], ["O", 0.9735, 0.2336, 0.3854], ["O", 0.1784, 0.6067, 0.157], ["Al", 0.9475, 0.8525, 0.057], ["O", 0.1287, 0.2429, 0.5626], ["O", 0.1439, 0.8076, 0.5489], ["Zr", 0.9949, 0.3918, 0.4951], ["O", 0.8447, 0.1542, 0.6033], ["O", 0.9286, 0.3467, 0.8971], ["O", 0.6641, 0.573, 0.6428], ["O", 0.5027, 0.4732, 0.5133], ["Al", 0.5427, 0.9319, 0.726], ["O", 0.332, 0.5253, 0.3098], ["O", 0.4955, 0.0259, 0.8479], ["O", 0.602, 0.0087, 0.5981], ["O", 0.7216, 0.6176, 0.2665], ["Zr", 0.6126, 0.6479, 0.8258], ["O", 0.4874, 0.2678, 0.9268], ["O", 0.7561, 0.5379, 0.8696], ["Zr", 0.2158, 0.4034, 0.1807], ["O", 0.2668, 0.7643, 0.3441], ["O", 0.5196, 0.4819, 0.8562], ["O", 0.5349, 0.7197, 0.4502], ["O", 0.6694, 0.4388, 0.0732], ["O", 0.6137, 0.8519, 0.2951], ["O", 0.2503, 0.5622, 0.535]]}, "structure_after_r2scan": {"lattice_angstrom": [[10.783, -0.023, -0.101], [-0.023, 11.181, -0.32], [-0.101, -0.32, 11.136]], "sites_fractional": [["O", 0.3755, 0.4846, 0.085], ["O", 0.9674, 0.1461, 0.8162], ["O", 0.6604, 0.7044, 0.0264], ["O", 0.0409, 0.5672, 0.9069], ["O", 0.7814, 0.3288, 0.2516], ["Al", 0.2831, 0.2739, 0.6283], ["O", 0.9925, 0.581, 0.4806], ["O", 0.5088, 0.1948, 0.1756], ["O", 0.8721, 0.9668, 0.9589], ["Zr", 0.6471, 0.2062, 0.2998], ["O", 0.7366, 0.0469, 0.3529], ["Al", 0.5233, 0.7841, 0.0548], ["O", 0.8202, 0.415, 0.4877], ["O", 0.1866, 0.0856, 0.3441], ["Al", 0.4181, 0.405, 0.3948], ["O", 0.3502, 0.9463, 0.4899], ["Al", 0.8196, 0.1057, 0.0141], ["Zr", 0.9024, 0.4987, 0.7931], ["Al", 0.2935, 0.5527, 0.6732], ["Zr", 0.8049, 0.0035, 0.5218], ["Al", 0.3443, 0.613, 0.1797], ["O", 0.3835, 0.2787, 0.5022], ["O", 0.6298, 0.8023, 0.7655], ["Al", 0.6967, 0.9533, 0.2105], ["O", 0.1847, 0.3975, 0.9896], ["O", 0.1671, 0.9767, 0.7113], ["O", 0.3833, 0.8757, 0.7103], ["O", 0.0761, 0.9044, 0.1298], ["O", 0.1571, 0.2348, 0.1446], ["O", 0.5626, 0.9342, 0.0912], ["O", 0.7071, 0.1804, 0.9323], ["Al", 0.6822, 0.4591, 0.2336], ["O", 0.2827, 0.877, 0.922], ["O", 0.927, 0.6847, 0.0807], ["O", 0.2938, 0.9423, 0.1996], ["O", 0.9102, 0.9058, 0.6564], ["Zr", 0.9625, 0.3014, 0.2207], ["Zr", 0.6686, 0.3939, 0.5674], ["Zr", 0.4697, 0.1102, 0.5229], ["O", 0.7181, 0.0933, 0.1377], ["Zr", 0.1614, 0.621, 0.3943], ["O", 0.5725, 0.3927, 0.3245], ["O", 0.4291, 0.6458, 0.6939], ["O", 0.8157, 0.8556, 0.1624], ["O", 0.2436, 0.227, 0.8531], ["Zr", 0.3587, 0.3873, 0.9113], ["O", 0.9991, 0.9939, 0.4434], ["Al", 0.6749, 0.7374, 0.38], ["Zr", 0.6626, 0.3671, 0.9189], ["O", 0.7364, 0.3396, 0.7291], ["O", 0.7947, 0.8028, 0.4683], ["O", 0.3329, 0.312, 0.2838], ["O", 0.3596, 0.1374, 0.6704], ["Zr", 0.0795, 0.2433, 0.9547], ["Al", 0.0734, 0.6894, 0.8225], ["O", 0.0289, 0.8165, 0.9041], ["Zr", 0.5479, 0.1049, 0.0154], ["Zr", 0.9994, 0.9706, 0.8076], ["Al", 0.3483, 0.7663, 0.8197], ["O", 0.0976, 0.4325, 0.3276], ["O", 0.975, 0.3741, 0.6733], ["O", 0.3035, 0.4074, 0.7269], ["Zr", 0.4226, 0.8712, 0.3253], ["Zr", 0.9611, 0.7516, 0.5433], ["O", 0.1309, 0.0504, 0.9457], ["Zr", 0.3034, 0.0537, 0.8337], ["O", 0.4545, 0.7174, 0.9241], ["O", 0.2251, 0.6627, 0.7801], ["O", 0.6189, 0.224, 0.4848], ["Zr", 0.3244, 0.1399, 0.2207], ["Al", 0.8833, 0.2516, 0.7334], ["O", 0.9972, 0.4365, 0.1206], ["O", 0.4362, 0.7366, 0.1749], ["Al", 0.0399, 0.5728, 0.0652], ["O", 0.0271, 0.7567, 0.3568], ["O", 0.3439, 0.0825, 0.0379], ["O", 0.9628, 0.6556, 0.7079], ["Al", 0.2574, 0.8909, 0.6035], ["Al", 0.7763, 0.6985, 0.1362], ["Zr", 0.1221, 0.9009, 0.3091], ["Al", 0.534, 0.6246, 0.5757], ["Al", 0.2161, 0.9528, 0.0473], ["Al", 0.0768, 0.1366, 0.4497], ["O", 0.4669, 0.0625, 0.3409], ["O", 0.9411, 0.1881, 0.0759], ["O", 0.9758, 0.2414, 0.3883], ["O", 0.1752, 0.6057, 0.1588], ["Al", 0.9408, 0.8491, 0.0467], ["O", 0.1378, 0.2439, 0.558], ["O", 0.1543, 0.7751, 0.5567], ["Zr", 0.0132, 0.3997, 0.4999], ["O", 0.8504, 0.1498, 0.6076], ["O", 0.9173, 0.3468, 0.887], ["O", 0.6684, 0.573, 0.6535], ["O", 0.4945, 0.4797, 0.5222], ["Al", 0.5481, 0.9262, 0.7272], ["O", 0.3322, 0.5352, 0.3178], ["O", 0.4993, 0.0251, 0.849], ["O", 0.6066, 0.0016, 0.6023], ["O", 0.7221, 0.6195, 0.2656], ["Zr", 0.6095, 0.6427, 0.8347], ["O", 0.4902, 0.27, 0.9426], ["O", 0.7538, 0.5377, 0.8832], ["Zr", 0.2188, 0.4094, 0.1787], ["O", 0.2626, 0.771, 0.3409], ["O", 0.5196, 0.4751, 0.8568], ["O", 0.538, 0.7181, 0.4577], ["O", 0.6719, 0.4379, 0.0802], ["O", 0.6123, 0.8513, 0.2969], ["O", 0.2144, 0.5212, 0.538]]}, "run_times": ["r²SCAN and HSE06 on the channel's crystal in our DFT code (8 atoms): 8 s on 16 vCPUs (Intel Xeon).", "melt, quench and vibrations of the glass with PET-MAD, 6 runs (110 atoms): 1,083 to 4,447 s each on 4 vCPUs (AMD EPYC, Intel Xeon).", "r²SCAN relaxation of the glass in our DFT code, 6 runs (110 atoms): 102 to 348 s each on 16 vCPUs (AMD EPYC, Intel Xeon).", "levels of the glass in our DFT code, once with HSE06 and twice with dielectric-dependent PBE0, 6 runs (110 atoms): 188 to 1,112 s each on 16 vCPUs (AMD EPYC, Intel Xeon).", "melt and quench of the insulator on the channel with PET-MAD, 10 runs (279 atoms): 1,060 to 5,962 s each on 16 vCPUs (AMD EPYC, Intel Xeon).", "r²SCAN relaxation of the stack in our DFT code, 10 runs (375 atoms): 129 to 354 s each on 16 vCPUs (AMD EPYC, Intel Xeon)."]}